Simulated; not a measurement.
{"material": "Ti₃Ir on GaN(10-10)", "family": "contacts to nitride semiconductors", "design": {"semiconductor": "GaN", "face": "(10-10)", "contact": "Ti3Ir"}, "name": "Ti₃Ir on GaN(10-10)", "semiconductor": "GaN", "semiconductor_face": "(10-10)", "contact": "Ti3Ir", "contact_structure": "relaxed from COD 1537950", "contact_space_group": "Pm-3n", "spin": "none, so any magnetic order is left out", "terminating_element": null, "segregated_element": null, "method": "Periodic cells of alternating semiconductor and contact, each with two interfaces and its own orientation of the contact, which takes the strain. The learned potential PET-MAD chose each cell's endings and arrangement. Our DFT code then relaxed all but the semiconductor's middle in r²SCAN (PAW, 480 eV). A barrier joins r²SCAN's Fermi level to the bulk's HSE06 band edges through the electrostatic potential in that middle, with spin–orbit coupling in the valence edge. It and the interface energy are means of the cell's two interfaces. The interface energy is against the bulk semiconductor and the strained contact, whose strain energy is the learned potential's, at the chemical potentials given, which are in the middle of any range that is left free, and against the pure element for any added atoms. That with no reservoir has each cell at the potentials that favour it least, of those that the two crystals allow. A relaxation has settled once its forces are under 0.12 eV/Å and the next step promises under 0.03 eV, or once they are under 0.35 eV/Å and two steps have gained under 0.03 eV.", "check_against_measurements": {"summary": "This method failed its comparison with measurements on such contacts. Against published electron barriers of 13 contacts on GaN and AlN, it was 1.16 eV off (root mean square), though studies of n-type and p-type layers differ by more than that among themselves. Within one study, the difference between two contacts was 1.00 eV off, which is worse than the 0.42 eV of predicting none. AlGaN₂, BN, most compounds and interface energies are unchecked. That comparison came before the search was made to favour stoichiometric faces, and a rerun of most of its cases was still worse than predicting none. The calculated gaps of GaN and AlN are 3.15 and 5.61 eV, against a measured 3.43 (Liu et al., MRS Proceedings) and 6.02 (Physical Review B 82, 075208, 2010). So these values are this method's, and aren't known to be a real contact's.", "properties": {}}, "notes": ["every interface is clean and at 0 K; the search lets the outer 3 to 4 Å of each crystal mix, which for a reactive metal can take up most or all of the contact, as that may be only 11 Å thick", "the search is short and can miss the lowest arrangement, and the barriers have no image lowering or band bending", "the k-mesh is shifted to leave out the zone's centre, so states at a band's very edge aren't sampled; a negative barrier means that the Fermi level lies in the band, and its size is rough", "VASP supplied the band edges' small steps from the k-mesh to the true extrema, and the spin–orbit shift", "in choosing the cells, any more or less N than a stoichiometric face has was priced at whichever end of the semiconductor's range of chemical potentials favours it least"], "caution": "Some of these results are doubtful; see the notes after them.", "electron_barrier_eV": 0.59, "hole_barrier_eV": 2.56, "hse06_band_gap_eV": 3.15, "interface_energy_J_per_m2": -0.13, "interface_energy_with_no_reservoir_J_per_m2": 0.25, "values_are": "means over the cells", "cells_without_a_result": 0, "barrier_standard_error_eV": 0.29, "barrier_standard_error_is": "from the difference between a cell's two interfaces", "chemical_potentials_against_the_elements_eV": {"Ga": -0.65, "N": -0.65, "Ti": -0.41, "Ir": -1.24}, "cells": [{"contact_face": "(100)", "contact_strains_percent": [4.0, -4.3], "area_angstrom2": 49.7, "formula": "Ga45Ir10N48Ti31", "electron_barrier_eV": 0.59, "hole_barrier_eV": 2.56, "interface_energy_J_per_m2": -0.13, "rough_electron_barriers_at_the_semiconductors_upper_and_lower_faces_from_the_field_in_its_middle_eV": [0.88, 0.3], "k_mesh": [6, 4, 1], "largest_force_eV_per_angstrom": 0.308, "relaxation_settled": true, "thickest_mixed_layer_angstrom": 1.7, "contact_atoms": 41, "contact_atoms_over_3.6_angstrom_from_the_semiconductors": 24, "structure_from_the_learned_potential": {"lattice_angstrom": [[0.0, 5.194, 0.0], [-9.565, 0.0, 0.0], [0.382, -2.538, 34.677]], "species": ["Ti", "Ti", "Ir", "Ir", "Ti", "Ti", "Ti", "Ti", "Ga", "Ti", "N", "N", "N", "Ti", "Ti", "Ga", "Ga", "N", "Ga", "N", "N", "N", "N", "N", "Ga", "Ga", "Ga", "N", "N", "Ga", "N", "Ga", "Ga", "Ga", "N", "Ga", "N", "Ga", "N", "Ga", "N", "Ga", "N", "Ga", "N", "Ga", "N", "Ga", "N", "Ga", "N", "Ga", "N", "Ga", "N", "Ga", "N", "Ga", "N", "Ga", "N", "Ga", "N", "Ga", "N", "Ga", "N", "Ga", "N", "Ga", "N", "Ga", "N", "Ga", "N", "Ga", "N", "Ga", "N", "Ga", "N", "Ga", "Ga", "Ga", "N", "N", "N", "N", "Ga", "Ga", "Ga", "N", "N", "Ga", "N", "N", "N", "Ga", "Ga", "N", "N", "Ga", "Ga", "N", "Ti", "Ti", "Ti", "Ti", "Ir", "Ir", "Ti", "Ti", "Ir", "Ir", "Ti", "Ti", "Ti", "Ti", "Ti", "Ti", "Ti", "Ti", "Ti", "Ti", "Ir", "Ir", "Ti", "Ti", "Ir", "Ir", "Ti", "Ti", "Ti", "Ti"], "cartesian_positions_angstrom": [[-9.56, 0.372, -14.037], [-4.794, 0.456, -13.475], [-2.401, 0.503, -12.487], [-7.173, 0.5, -12.486], [-5.959, 3.041, -12.303], [-3.615, 3.043, -12.304], [-1.233, 3.119, -12.263], [-8.339, 3.117, -12.263], [-9.572, 0.82, -11.733], [-4.784, 0.123, -10.472], [-4.786, 3.299, -10.376], [-1.628, 3.266, -10.126], [-7.942, 3.267, -10.129], [-1.724, 5.195, -10.032], [-7.841, 5.199, -10.037], [-6.328, 2.632, -9.236], [-3.243, 2.631, -9.236], [-0.0, 0.659, -9.186], [-0.0, 2.632, -9.222], [-3.322, 0.67, -9.168], [-6.245, 0.672, -9.168], [-3.211, 3.235, -7.4], [-6.356, 3.236, -7.401], [-0.0, 3.232, -7.379], [-3.226, 5.192, -7.314], [-6.34, 5.192, -7.315], [0.0, 5.185, -7.304], [-7.958, 0.636, -6.447], [-1.608, 0.636, -6.448], [-7.963, 2.595, -6.449], [-4.784, 0.644, -6.402], [-1.603, 2.595, -6.449], [-4.783, 2.594, -6.426], [-4.782, -0.004, -4.561], [-4.783, 3.238, -4.611], [-1.596, -0.001, -4.58], [-1.598, 3.236, -4.625], [-7.968, -0.001, -4.58], [-7.968, 3.236, -4.625], [-6.377, 2.599, -3.682], [-6.377, 0.642, -3.682], [-3.188, 2.599, -3.682], [-3.188, 0.642, -3.682], [0.0, 2.599, -3.682], [0.0, 0.642, -3.682], [-3.188, 0.002, -1.841], [-3.188, 3.239, -1.841], [0.0, 0.002, -1.841], [0.0, 3.239, -1.841], [-6.377, 0.002, -1.841], [-6.377, 3.239, -1.841], [-4.783, 2.599, -0.92], [-4.783, 0.642, -0.92], [-1.594, 2.599, -0.92], [-1.594, 0.642, -0.92], [-7.971, 2.599, -0.92], [-7.971, 0.642, -0.92], [-1.594, 0.002, 0.92], [-1.594, 3.239, 0.92], [-7.971, 0.002, 0.92], [-7.971, 3.239, 0.92], [-4.783, 0.002, 0.92], [-4.783, 3.239, 0.92], [-3.188, 2.599, 1.841], [-3.188, 0.642, 1.841], [0.0, 2.599, 1.841], [0.0, 0.642, 1.841], [-6.377, 2.599, 1.841], [-6.377, 0.642, 1.841], [0.0, 0.002, 3.682], [0.0, 3.239, 3.682], [-6.377, 0.002, 3.682], [-6.377, 3.239, 3.682], [-3.188, 0.002, 3.682], [-3.188, 3.239, 3.682], [-1.594, 2.601, 4.592], [-1.597, 0.643, 4.611], [-7.971, 2.599, 4.586], [-7.97, 0.643, 4.608], [-4.781, 2.599, 4.58], [-4.783, 0.643, 4.61], [-7.969, 5.195, 6.433], [-4.779, 5.197, 6.436], [-1.6, 5.197, 6.438], [-4.78, 3.244, 6.424], [-7.966, 3.239, 6.435], [-1.598, 3.239, 6.446], [-0.002, 0.641, 7.354], [-6.37, 2.599, 7.316], [-9.56, 2.596, 7.341], [-3.197, 2.608, 7.338], [-6.371, 0.643, 7.375], [-3.195, 0.649, 7.389], [-9.564, 5.196, 9.172], [-9.553, 3.253, 9.174], [-6.342, 3.26, 9.164], [-3.229, 3.273, 9.196], [-6.383, 5.23, 9.208], [-3.19, 5.236, 9.226], [-1.574, 0.659, 10.097], [-7.99, 0.67, 10.072], [-1.572, 2.686, 10.15], [-7.986, 2.685, 10.181], [-4.788, 0.727, 10.198], [-4.812, 2.696, 10.226], [-1.556, 0.507, 12.035], [-7.908, 0.483, 12.007], [-5.019, 0.368, 12.209], [-6.716, 3.214, 12.348], [-2.082, 3.184, 12.528], [-9.235, 3.112, 13.124], [-4.369, 3.0, 13.366], [-4.344, 0.54, 14.711], [-9.202, 0.554, 14.55], [-1.963, 1.859, 14.794], [-6.797, 1.84, 14.568], [-1.99, 4.468, 14.823], [-6.776, 4.448, 14.617], [-4.425, 3.17, 15.973], [-9.123, 3.168, 15.887], [-3.215, 0.565, 17.264], [-7.961, 0.563, 17.131], [-5.606, 0.564, 17.188], [-0.796, 0.568, 17.238], [-2.024, 3.152, 17.218], [-6.765, 3.148, 17.157], [-4.41, 3.175, 18.507], [-9.177, 3.172, 18.355], [-4.407, 0.549, 19.823], [-9.174, 0.535, 19.699], [-2.081, 1.846, 19.744], [-6.733, 1.843, 19.718], [-2.031, 4.46, 19.733], [-6.774, 4.457, 19.714]]}, "structure_relaxed_in_r2scan": {"lattice_angstrom": [[0.0, 5.194, 0.0], [-9.565, 0.0, 0.0], [0.502, -2.546, 34.559]], "species": ["Ti", "Ti", "Ir", "Ir", "Ti", "Ti", "Ti", "Ti", "Ga", "Ti", "N", "N", "N", "Ti", "Ti", "Ga", "Ga", "N", "Ga", "N", "N", "N", "N", "N", "Ga", "Ga", "Ga", "N", "N", "Ga", "N", "Ga", "Ga", "Ga", "N", "Ga", "N", "Ga", "N", "Ga", "N", "Ga", "N", "Ga", "N", "Ga", "N", "Ga", "N", "Ga", "N", "Ga", "N", "Ga", "N", "Ga", "N", "Ga", "N", "Ga", "N", "Ga", "N", "Ga", "N", "Ga", "N", "Ga", "N", "Ga", "N", "Ga", "N", "Ga", "N", "Ga", "N", "Ga", "N", "Ga", "N", "Ga", "Ga", "Ga", "N", "N", "N", "N", "Ga", "Ga", "Ga", "N", "N", "Ga", "N", "N", "N", "Ga", "Ga", "N", "N", "Ga", "Ga", "N", "Ti", "Ti", "Ti", "Ti", "Ir", "Ir", "Ti", "Ti", "Ir", "Ir", "Ti", "Ti", "Ti", "Ti", "Ti", "Ti", "Ti", "Ti", "Ti", "Ti", "Ir", "Ir", "Ti", "Ti", "Ir", "Ir", "Ti", "Ti", "Ti", "Ti"], "cartesian_positions_angstrom": [[-9.476, 0.548, -14.067], [-4.758, 0.515, -13.404], [-2.366, 0.545, -12.498], [-7.09, 0.533, -12.511], [-5.825, 3.12, -12.412], [-3.46, 3.04, -12.119], [-1.114, 3.2, -12.443], [-8.255, 3.094, -12.307], [-9.537, 0.754, -11.761], [-4.772, 0.173, -10.482], [-4.767, 3.337, -10.337], [-1.636, 3.274, -10.147], [-7.972, 3.286, -10.111], [-1.678, 5.192, -10.048], [-7.867, 5.201, -10.059], [-6.334, 2.64, -9.281], [-3.228, 2.63, -9.222], [0.003, 0.667, -9.12], [-0.018, 2.628, -9.225], [-3.288, 0.672, -9.167], [-6.258, 0.681, -9.178], [-3.206, 3.243, -7.376], [-6.359, 3.243, -7.402], [-0.006, 3.24, -7.352], [-3.218, 5.2, -7.337], [-6.344, 5.2, -7.349], [0.001, 5.191, -7.301], [-7.949, 0.643, -6.431], [-1.613, 0.644, -6.425], [-7.961, 2.601, -6.463], [-4.784, 0.651, -6.407], [-1.6, 2.599, -6.446], [-4.791, 2.601, -6.442], [-4.783, -0.002, -4.581], [-4.783, 3.239, -4.603], [-1.598, -0.001, -4.589], [-1.598, 3.237, -4.605], [-7.966, -0.001, -4.594], [-7.967, 3.236, -4.613], [-6.377, 2.599, -3.682], [-6.377, 0.642, -3.682], [-3.188, 2.599, -3.682], [-3.188, 0.642, -3.682], [0.0, 2.599, -3.682], [0.0, 0.642, -3.682], [-3.188, 0.002, -1.841], [-3.188, 3.239, -1.841], [0.0, 0.002, -1.841], [0.0, 3.239, -1.841], [-6.377, 0.002, -1.841], [-6.377, 3.239, -1.841], [-4.783, 2.599, -0.92], [-4.783, 0.642, -0.92], [-1.594, 2.599, -0.92], [-1.594, 0.642, -0.92], [-7.971, 2.599, -0.92], [-7.971, 0.642, -0.92], [-1.594, 0.002, 0.92], [-1.594, 3.239, 0.92], [-7.971, 0.002, 0.92], [-7.971, 3.239, 0.92], [-4.783, 0.002, 0.92], [-4.783, 3.239, 0.92], [-3.188, 2.599, 1.841], [-3.188, 0.642, 1.841], [0.0, 2.599, 1.841], [0.0, 0.642, 1.841], [-6.377, 2.599, 1.841], [-6.377, 0.642, 1.841], [0.0, 0.002, 3.682], [0.0, 3.239, 3.682], [-6.377, 0.002, 3.682], [-6.377, 3.239, 3.682], [-3.188, 0.002, 3.682], [-3.188, 3.239, 3.682], [-1.594, 2.596, 4.601], [-1.596, 0.639, 4.6], [-7.97, 2.597, 4.6], [-7.968, 0.64, 4.6], [-4.782, 2.597, 4.592], [-4.781, 0.641, 4.601], [-7.968, 5.2, 6.446], [-4.774, 5.2, 6.447], [-1.596, 5.198, 6.446], [-4.781, 3.247, 6.418], [-7.963, 3.244, 6.432], [-1.59, 3.241, 6.434], [-0.002, 0.648, 7.346], [-6.367, 2.601, 7.342], [-9.556, 2.6, 7.359], [-3.193, 2.611, 7.344], [-6.367, 0.648, 7.361], [-3.185, 0.658, 7.373], [-9.567, 5.203, 9.19], [-9.554, 3.26, 9.177], [-6.337, 3.268, 9.167], [-3.208, 3.284, 9.168], [-6.375, 5.232, 9.22], [-3.174, 5.243, 9.237], [-1.569, 0.686, 10.109], [-7.989, 0.686, 10.064], [-1.579, 2.691, 10.171], [-7.985, 2.685, 10.212], [-4.773, 0.762, 10.144], [-4.768, 2.713, 10.225], [-1.56, 0.493, 12.072], [-7.921, 0.441, 12.011], [-5.009, 0.405, 12.169], [-6.644, 3.282, 12.258], [-2.039, 3.241, 12.509], [-9.201, 3.104, 13.095], [-4.298, 3.014, 13.264], [-4.208, 0.599, 14.607], [-9.092, 0.633, 14.453], [-1.842, 1.914, 14.805], [-6.675, 1.891, 14.396], [-1.864, 4.518, 14.882], [-6.675, 4.489, 14.461], [-4.361, 3.271, 15.834], [-8.934, 3.246, 15.756], [-3.088, 0.629, 17.259], [-7.807, 0.643, 16.903], [-5.458, 0.666, 16.977], [-0.624, 0.67, 17.23], [-1.898, 3.23, 17.166], [-6.603, 3.225, 17.0], [-4.208, 3.227, 18.413], [-9.04, 3.266, 18.239], [-4.258, 0.604, 19.743], [-9.01, 0.621, 19.562], [-1.913, 1.924, 19.746], [-6.534, 1.923, 19.607], [-1.934, 4.515, 19.716], [-6.541, 4.514, 19.546]]}}], "notes_on_the_results": {"notes": ["in its cell the two crystals have mixed, so the interface isn't abrupt: the barrier there is that of the mixed layer found, and not of the contact's own crystal and face, and the interface energy includes the heat of that reaction, as far as this thin cell and short search let it go", "the search could add or remove atoms at the chemical potentials given, as if from a reservoir, and the interface energy includes what that gained; had the two crystals been their only source, with pure elements left over, the same cells would give 0.25 J/m², or less if those elements reacted in turn"]}, "run_times": ["structure search with the learned potential PET-MAD (134 atoms): 614 s on 16 vCPUs (Intel Xeon).", "r²SCAN relaxation in our DFT code (134 atoms): 690 s on 16 vCPUs (AMD EPYC).", "r²SCAN single point in our DFT code (134 atoms): 919 s on 16 vCPUs (AMD EPYC)."]}